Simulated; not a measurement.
{"material": "amorphous Ag₂₂In₇Se₇₁", "family": "selector and phase-change alloys", "design": {"base": "Se", "second": "In", "second_percent": 7, "third": "Ag", "third_percent": 22, "fourth": null, "fourth_percent": 0}, "nominal_atomic_percent": {"Ag": 22.0, "In": 7.0, "Se": 71.0}, "method": "One cell of this glass, which learned potentials quenched from the melt and DFT then relaxed. One cell's values scatter about the glass's. The melts were cooled under a load, which was chosen to bring six trial glasses near their measured densities. So fast a quench leaves more disorder than a real glass has, and the composition may really crystallise or unmix. VASP then calculated the cells in r²SCAN+rVV10 at one k-point, without spin. A cell counts as relaxed if no force is over 0.15 eV/Å. A learned potential proposes how the ions follow a strain or a field, and directions in which it slides are pinned. That can leave one cell's modulus a fifth too high. The moduli are Voigt's averages, an upper bound. Neighbours are counted within 0.4 Å of the sum of their covalent radii but not across four-membered rings, and their means are over the atoms. The mean bond length averages each kind of bond's median. The formation energy is from the elements' crystals and molecules, whose runs had their own cutoff and k-meshes, with no correction. The electrons' responses are plain r²SCAN's. The spectrum is of independent electrons on a finer mesh, with the empty bands raised by HSE06's shift. Tauc's line is fitted where α is 100,000 to 400,000 per cm. The index is at 1550 nm, from that spectrum alone. The index leaves out the defects' absorption, below the Tauc gap or under 0.25 eV in r²SCAN. A nearly gapless cell's index can be a fifth from the others'.", "check_against_measurements": {"summary": "Against measurements on chalcogenide films and glasses, this method's mean error, and its root-mean-square error in a change, were: density 3% low and 4% (32 cases, and 1 with no value); Young's modulus 14% low and 20% (32 cases); index 7% high and 11% (18 cases); dielectric constant κ 4% high and 24% (8 cases, and 2 with no value); Tauc gap 22% low and 29% (27 cases). Over amorphous materials of all sorts, they were 1% high and 2% for 50 bond lengths, and 1% high and 13% for 53 coordination numbers. Between like materials the Tauc gap did no better than predicting no change. There were too few cases to judge dielectric constant κ. No formation energy or thermal conductivity was compared.", "properties": {"density": {"bar": "met", "least_change_taken_as_resolved": "10%"}, "Young's modulus": {"bar": "missed, with an error in a change of 20%, against a bar of 13% and 44% for predicting no change", "least_change_taken_as_resolved": "22%"}, "refractive index": {"bar": "missed, with an error in a change of 11%, against a bar of 3.5% and 22% for predicting no change", "least_change_taken_as_resolved": "13%"}, "mean bond length": {"bar": "missed, with an error in a change of 2.7% among films, against a bar of 2% and 22% for predicting no change", "least_change_taken_as_resolved": "4%"}, "mean coordination number": {"bar": "missed, with an error in a change of 13% (15% among films), against a bar of 10% and 69% for predicting no change", "least_change_taken_as_resolved": "17%"}}, "failed": {"Tauc gap, between like materials": "an error in a change of 29%, against a bar of 9% and 24% for predicting no change"}}, "atoms_in_the_cell": {"Ag": 21, "In": 7, "Se": 69}, "density_g_per_cm3": 5.712, "youngs_modulus_gpa": 29.577, "mean_coordination": 3.464, "mean_bond_length_angstrom": 2.613, "formation_energy_ev_per_atom": -0.062, "bulk_modulus_gpa": 28.092, "shear_modulus_gpa": 11.165, "failures": [], "structure_from_the_learned_potential": {"cubic_cell_side_angstrom": 13.437, "positions_angstrom": {"Ag": [[6.964, 6.749, 4.681], [1.027, 12.414, 8.132], [6.155, 8.577, 12.419], [8.488, 3.714, 1.84], [8.685, 7.413, 11.92], [11.891, 4.599, 13.069], [4.843, 0.902, 2.059], [2.914, 9.889, 9.781], [0.346, 0.762, 5.998], [9.258, 8.483, 5.122], [10.866, 5.797, 10.492], [12.855, 11.796, 2.203], [11.431, 12.14, 7.522], [1.927, 10.548, 0.59], [0.754, 6.881, 7.859], [0.217, 8.546, 10.274], [4.358, 5.422, 10.694], [4.268, 0.112, 12.139], [8.409, 2.029, 10.917], [2.563, 4.824, 13.098], [13.353, 1.011, 3.077]], "In": [[7.468, 11.609, 10.373], [3.94, 5.002, 6.488], [10.114, 4.931, 6.166], [10.168, 7.075, 1.782], [0.204, 4.157, 5.062], [10.136, 0.426, 4.383], [6.916, 9.385, 7.767]], "Se": [[9.145, 5.436, 3.74], [10.615, 8.651, 7.952], [12.22, 12.403, 4.956], [5.698, 3.483, 12.667], [12.538, 5.659, 2.507], [10.954, 8.688, 11.482], [10.862, 11.712, 11.228], [1.105, 6.631, 1.492], [2.189, 8.828, 12.127], [11.59, 6.408, 7.894], [5.295, 0.25, 8.154], [6.297, 0.521, 10.304], [2.564, 10.615, 7.217], [8.041, 8.754, 0.941], [6.967, 6.314, 10.312], [5.986, 5.384, 0.828], [10.832, 0.736, 10.938], [1.172, 9.014, 6.134], [8.037, 1.712, 0.078], [0.457, 3.24, 0.389], [8.431, 0.745, 6.34], [2.77, 11.86, 4.119], [8.498, 3.58, 7.831], [4.167, 5.172, 2.248], [1.787, 2.901, 3.395], [8.61, 4.559, 9.966], [3.078, 7.358, 9.042], [10.692, 10.529, 1.699], [11.307, 1.132, 8.665], [5.351, 4.674, 4.333], [12.675, 9.892, 8.284], [0.593, 2.333, 11.61], [6.34, 8.017, 2.43], [3.84, 2.384, 0.086], [2.747, 1.964, 5.445], [0.194, 0.14, 13.216], [3.781, 7.173, 12.76], [11.876, 8.71, 0.193], [1.843, 12.719, 2.024], [10.927, 1.939, 2.385], [6.928, 2.279, 5.318], [3.642, 1.863, 8.503], [11.583, 2.798, 5.692], [4.376, 7.517, 7.099], [5.988, 10.657, 5.623], [8.298, 10.972, 5.072], [10.021, 0.501, 0.706], [5.7, 9.746, 10.063], [12.705, 6.553, 4.696], [8.008, 7.203, 7.013], [2.585, 12.359, 10.614], [7.13, 1.848, 3.043], [5.15, 10.049, 2.778], [1.566, 4.397, 7.213], [8.87, 11.16, 8.26], [5.018, 3.776, 8.596], [8.647, 12.038, 2.989], [6.075, 12.581, 0.368], [1.515, 8.603, 2.622], [1.47, 4.411, 10.582], [9.526, 5.271, 13.421], [8.875, 11.62, 12.502], [0.516, 11.84, 11.713], [0.236, 1.328, 8.653], [11.158, 8.986, 3.451], [13.348, 6.066, 11.258], [2.815, 8.06, 4.669], [4.781, 10.595, 0.489], [4.19, 0.22, 4.604]]}}, "structure_relaxed_by_dft": {"cubic_cell_side_angstrom": 13.529, "positions_angstrom": {"Ag": [[7.161, 6.746, 4.356], [0.874, 12.302, 8.122], [5.899, 9.123, 12.609], [8.575, 3.551, 1.83], [7.993, 7.316, 12.33], [11.761, 4.49, 13.234], [4.809, 1.172, 2.021], [2.946, 9.989, 9.68], [0.516, 0.649, 5.969], [9.374, 8.509, 5.225], [10.857, 6.015, 10.314], [12.838, 12.075, 2.684], [11.41, 12.019, 7.904], [1.822, 10.651, 0.492], [0.871, 6.811, 7.874], [0.337, 8.595, 10.478], [4.301, 5.709, 10.746], [4.463, 0.097, 12.127], [8.697, 1.93, 10.882], [2.608, 4.909, 13.068], [0.052, 1.385, 2.439]], "In": [[7.562, 11.626, 10.351], [4.13, 5.018, 6.634], [9.934, 4.735, 6.28], [10.198, 7.135, 1.703], [0.219, 4.213, 5.125], [10.445, 0.539, 4.684], [7.002, 8.944, 7.973]], "Se": [[9.266, 5.276, 3.599], [10.814, 8.357, 8.056], [12.279, 12.374, 5.369], [5.972, 3.521, 12.839], [12.687, 5.769, 2.378], [10.317, 8.395, 11.472], [10.96, 11.889, 11.347], [1.16, 6.796, 1.404], [2.369, 9.051, 12.067], [11.832, 6.169, 7.821], [5.45, 0.431, 8.147], [6.523, 0.506, 10.292], [2.493, 10.638, 7.147], [8.008, 8.81, 0.922], [6.916, 6.522, 10.171], [5.893, 5.509, 0.865], [11.099, 0.758, 11.091], [1.143, 8.978, 6.087], [8.155, 1.694, 0.065], [0.44, 3.406, 0.303], [8.574, 0.889, 6.507], [2.571, 12.103, 4.124], [8.647, 3.335, 8.234], [4.158, 5.049, 2.298], [1.9, 2.974, 3.522], [8.591, 4.785, 10.13], [3.121, 7.513, 9.01], [10.67, 10.8, 2.056], [11.486, 1.103, 8.789], [5.449, 4.668, 4.381], [12.75, 9.702, 8.493], [0.686, 2.535, 11.579], [6.271, 8.181, 2.43], [3.955, 2.516, 13.364], [2.817, 1.976, 5.558], [0.39, 0.325, 12.998], [3.8, 7.284, 12.849], [11.648, 8.534, 13.358], [1.682, 12.824, 1.958], [11.044, 1.853, 2.466], [7.1, 2.394, 5.335], [3.723, 1.877, 8.723], [11.733, 2.795, 5.876], [4.486, 7.619, 7.069], [6.265, 10.445, 5.788], [8.554, 11.107, 5.425], [10.18, 0.406, 0.791], [5.68, 9.866, 10.089], [12.756, 6.546, 4.624], [8.123, 6.856, 6.772], [2.795, 12.445, 10.568], [7.273, 1.753, 3.09], [5.341, 10.281, 2.954], [1.704, 4.345, 7.235], [9.037, 10.742, 8.421], [4.996, 3.909, 8.914], [8.819, 12.066, 3.255], [6.076, 12.865, 0.532], [1.418, 8.834, 2.515], [1.156, 4.94, 10.607], [9.374, 5.158, 0.03], [8.94, 11.706, 12.543], [0.677, 12.047, 11.602], [0.329, 1.171, 8.732], [11.181, 9.006, 3.478], [13.053, 6.321, 11.533], [2.731, 8.241, 4.48], [4.72, 10.893, 0.681], [4.172, 0.22, 4.494]]}}, "run_times": ["melt and quench on the learned potential PET-MAD-S 1.6 (with VASP's single points, to correct its pressure), 6 runs (97 to 103 atoms): 4,909 to 7,187 s each on 4 vCPUs (AMD EPYC).", "r²SCAN+rVV10 relaxation in VASP, 6 runs (97 to 103 atoms): 751 to 1,980 s each on 16 vCPUs (AMD EPYC, Intel Xeon).", "r²SCAN response to a field in VASP, with no result, 3 runs: 113 to 140 s each on 16 vCPUs (AMD EPYC, Intel Xeon).", "r²SCAN+rVV10 elastic constants in VASP, 6 runs (97 to 103 atoms): 834 to 1,515 s each on 16 vCPUs (AMD EPYC, Intel Xeon).", "HSE06 levels in VASP, 4 runs (97 to 103 atoms): 205 to 371 s each on 16 vCPUs (AMD EPYC, Intel Xeon).", "r²SCAN optical spectrum in VASP, 4 runs (97 to 103 atoms): 514 to 822 s each on 16 vCPUs (AMD EPYC, Intel Xeon).", "r²SCAN response to a field in VASP (103 atoms): 4,829 s on 16 vCPUs (Intel Xeon).", "r²SCAN+rVV10 force constants in VASP (103 atoms): 659 s on 16 vCPUs (AMD EPYC)."]}